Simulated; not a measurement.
{"formula": "MgIn2IrO6", "space_group": "R3", "property": "a calculation that gave no result", "of": {"calculation": "magnetocrystalline anisotropy", "settings": {"functional": "r2SCAN", "self-consistent": false}}, "method": {"name": "magnetocrystalline anisotropy, for the crystal as relaxed in r²SCAN", "program": "dft"}, "notes": ["The remaining notes are on the crystal's structure and ground state.", "The ground state's two gaps alone don't show whether spin–orbit coupling has inverted the bands.", "The magnetic orders were compared without spin–orbit coupling, which is strong on Ir, and can change which is lowest.", "r²SCAN can choose the wrong magnetic order, or give one to a crystal that really has none."], "caution": "The crystal's structure or ground state is in some doubt; see the notes after the results.", "structure": {"cell": {"a": 5.352, "c": 14.024}, "sites": [["Mg", "3a", 0, 0, 0], ["In", "3a", 0, 0, 0.2147], ["In", "3a", 0, 0, 0.7204], ["Ir", "3a", 0, 0, 0.5092], ["O", "9b", 0.0124, 0.3804, 0.7693], ["O", "9b", 0.0233, 0.7189, 0.6002]], "relaxed_in": "r²SCAN", "starting_structure": "a calculated one from the Alexandria database"}, "ground_state": {"method": "r²SCAN", "program": "dft", "energy_above_hull_meV_per_atom": 98, "magnetic_order": "antiferromagnetic"}, "notes_on_the_results": {"notes": ["The anisotropy is not settled, since second variation couldn't be solved, and self-consistent runs alone aren't made for an order of so low a symmetry. The finest k-mesh has 75 points, with a smearing of 0.05 eV.", "The remaining notes are on the crystal's structure and ground state.", "A distortion to a lower symmetry strains the crystal by up to 1.0% and shifts atoms by up to 0.03 Å, which is averaged out in the structure that is given.", "Without a U, the gap in r²SCAN of a compound with moments on an open d shell can be several times too narrow."]}, "run_times": {"this_calculation": ["r²SCAN single point with force-theorem magnetic anisotropy, stopped by an error (20 atoms, 75 k-points, spin-polarised): 88 s on 16 vCPUs (AMD EPYC).", "r²SCAN single point (20 atoms, 75 k-points, spin-polarised): 29 s on 16 vCPUs (AMD EPYC).", "pymatgen, Ewald sums of magnetic dipoles: 1 s on 4 vCPUs (AMD EPYC).", "Together these used 31 vCPU-minutes."]}}